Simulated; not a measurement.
{"property": "capture of carriers at a defect's level", "host": "monoclinic HfO₂", "formula": "HfO2", "space_group": "P2_1/c", "defect": "La on a site of Hf next to an interstitial H", "symbol": "La_Hf–H_i", "level": "(0/-1)", "series": ["Capture at the levels of La_Hf–H_i in monoclinic HfO₂", "Capture at the (0/-1) level of La_Hf in monoclinic HfO₂, alone and with a neighbouring defect", "Capture at the (0/-1) level of H_i in monoclinic HfO₂, alone and with a neighbouring defect"], "method": "Every value is calculated by DFT, and not measured, in our plane-wave PAW DFT code. Each is under its method's name: the screened hybrid HSE06; DD-r²SCAN, which is r²SCAN with a share of 1/ε∞ = 0.22 of unscreened exact exchange; the middle-range hybrid HISS; or plain r²SCAN, whose gap is too narrow. The cell has 144 sites, on r²SCAN's lattice, with one mean-value k-point and smooth cutoffs centred on 510 eV (HSE06 and HISS) and 540 eV (DD-r²SCAN and r²SCAN). Each charge's start came from a search of many sites, shapes and spins in r²SCAN and HSE06, on an earlier build. HSE06 relaxed those starts. To find two states that a downhill path joins, one charge's structure is then given the other charge and relaxed. Each method relaxed both states at those spins, and followed each along the line through the minima, with closed shells kept unpolarised. Lower electronic states were searched for at both minima's structures, and not at the other points. The points take a looser SCF tolerance than the default, which moved a test's energy by under 0.2 meV. Where the carrier leaves its orbital on the defect, the difference of the two curves is extended as a straight line. Levels have Kumagai and Oba's correction (Phys. Rev. B 89, 195205), and count from that method's own band edges. The ions beyond the cell are added, as a second vibration that a point charge displaces, to the relaxation energies, Huang–Rhys factors, light, barriers and cross-sections. Cross-sections follow Alkauskas, Yan and Van de Walle (Phys. Rev. B 90, 075202), on each method's anharmonic curves. All take HSE06's electron–phonon coupling with the bands within 26 meV of the edge, uncorrected for the cell's charge, and a point charge's Sommerfeld factor at HSE06's harmonic mean mass. That analysis is by our own code. There is no spin–orbit coupling, dispersion term, vibrational entropy or narrowing of the gap by vibrations.", "lab_check": {"result": "This kind missed most of the marks that were set before it was compared with measurements. Only its levels passed. The figures are HSE06's, mostly for Si, Ge and GaN, and no gate oxide or silicon nitride was checked.", "levels": "Passed in HSE06 and DD-r²SCAN, and missed in the other two. 55 of 57 were found, and missed by 0.13 eV on average (10% of the gap), and by up to 0.67. DD-r²SCAN's missed by 0.13, HISS's by 0.18 and r²SCAN's by 0.28. Differences within a host missed by 0.14 eV, which is 90% of their mean size, though those over 0.2 eV had the right sign in 93% of pairs. The only three in oxides (Ga₂O₃ and ZnO) were all about 0.4 eV too shallow (34 to 71% of their depth). HSE06's gaps of GaN and AlN are 8% too narrow, and the other hybrids' 5 to 16% too wide. Oxides' gaps may be further off.", "relaxation_energies": "Missed. 20 were too large by 0.17 eV on average (53% of the measured mean), as an offset and not a factor, and the other hybrids' were larger still. In GaN about 0.07 eV of that comes from how the measured ones are defined. Changes within a host were good to 28%, and those over 0.1 eV had the right sign in 96% of pairs. Ten phonon energies were 37% too low, largely as they leave out the ions beyond the cell.", "light": "Missed. All 16 energies were too low, by 0.45 eV on average (17%; DD-r²SCAN's missed by 12% and HISS's by 11%) and by up to 1.3 in ZnO, though changes over 0.2 eV within a host all had the right sign. Ten widths in GaN were within 11% on average, but their order was unreliable.", "cross_sections": "Missed badly. 30 of 44 got a value. The 16 that release under three times their relaxation energy were off by a median factor of 10, and by up to 10⁵. The other 14 were off by a median factor of about 6,000, and by up to 10¹⁰ or more, nearly all too low, as were all 7 at attractive centres.", "barriers": "Missed. The cross-sections' own had a value for only 11, which missed by 0.02 eV on average, or as much as their size. Of the 16 classical barriers on the curves, 8 were under 0.1 eV, and the rest were 0.12 to 2.3 eV. So a high barrier or a small cross-section here doesn't show that the real capture is slow."}, "known_error": "A random sample, of 69 levels of 25 defects, was repeated in HSE06 in a cell about twice as large, at one k-point. In gaps over 2 eV the levels moved by 0.3% of the gap on average, the relaxation energies by 1.5% of their mean and the barriers by 5% of theirs. In narrower gaps those were 1.3%, 7% and 27%, the last mostly in a few cases. Cross-sections typically moved under twofold, but at worst by over 10⁵ (in Ge). By the later, fuller set of those repeats, about one in nine distances between the minima, and one in seven Huang–Rhys factors, moved by 10% or more. Searching 26 crossings in all coordinates changed their barriers by about 20% of their mean, and lowered 5 by over 0.1 eV. In a small cell, VASP's HSE06 repeated 172 sums of the two relaxation energies to 0.3% of their mean in the wider gaps, and to 0.5% in the narrower. In one more it ended in another electronic state, and was 55% higher. A barrier that rests on an extended curve is rough. Searching 61 defects again, with three times the random moves, found a lower state at 7 of their 183 stable charges (4%).", "definitions": "Q is the mass-weighted distance along the straight line from the higher charge's minimum (x = 0) to the lower's (x = 1). A charge's relaxation energy is its energy at the other's structure above its own minimum. Its phonon energy is from the cell's curvature along Q about that minimum, and its Huang–Rhys factor counts the phonons in its relaxation. A barrier on the curves is the least classical energy at which the two states meet, with the carrier at its band's edge. Tunnelling or a crossing off the line can make a real activation energy far lower, and a repulsive centre's field adds to it. Marcus's is (released − λ)²/4λ, for the mean relaxation energy λ, where the two are within twofold. A capture is inverted if it releases more than the final charge's relaxation energy. Light's energies are vertical ones, between the level and that band's edge. They're given where they lie in the gap and both charges keep the carrier on the defect, and don't show that it glows. A width is at half height, for a Gaussian. It takes one vibration along the line for all those in the cell, and so is narrower than they would give wherever soft and stiff ones both take part. A cross-section is for direct capture by many phonons alone, into one final structure, and is the coefficient over √(3kT/m), with the density-of-states mass. It leaves out capture through excited or hydrogen-like states, other vibrations, Auger capture and light, so a real one can be far larger. The carrier is taken to be in its band, though many oxides trap holes by themselves. A host's atom between the sites, with an empty site beside it, has sometimes just swung aside by about 1 Å, with its bonds whole. A small v is a vacancy.", "notes_with_values_in_HSE06_unless_they_name_another_method": ["In this host HSE06 traps a hole with no defect, about 0.11 eV from its band's edge. So a defect binds one only by as much as its level is deeper than that.", "Some of these results are doubtful; see the notes after them."], "band_gap_eV": {"HSE06": 5.72, "DD-r²SCAN": 6.58, "HISS": 6.58, "r²SCAN": 4.59}, "level_above_valence_band_eV": {"HSE06": 5.59, "DD-r²SCAN": 6.1, "HISS": 6.35, "r²SCAN": 4.71}, "distance_between_the_minima_u½Å": {"HSE06": 2.24, "DD-r²SCAN": 2.43, "HISS": 2.41, "r²SCAN": 1.94}, "longest_move_of_an_atom_Å": {"HSE06": 0.17, "DD-r²SCAN": 0.18, "HISS": 0.17, "r²SCAN": 0.15}, "part_of_each_relaxation_energy_from_ions_beyond_the_cell_eV": 0.28, "states": [{"charge": 0, "net_spin_μB": 0, "structure_in_HSE06": "One La lies on a 7-fold site of Hf, with 7 O at 2.24 to 2.49 Å and 1 H at 2.80 Å. One H lies between the sites, with 1 O at 0.97 Å. Those two atoms are 2.80 Å apart.", "relaxation_energy_eV": {"HSE06": 0.97, "DD-r²SCAN": 1.08, "HISS": 1.1, "r²SCAN": 0.8}, "phonon_energy_meV": {"HSE06": 34, "DD-r²SCAN": 33, "HISS": 34, "r²SCAN": 34}, "Huang_Rhys_factor": {"HSE06": 24.0, "DD-r²SCAN": 27.0, "HISS": 27.0, "r²SCAN": 19.0}}, {"charge": -1, "net_spin_μB": 1, "structure_in_HSE06": "One La lies on a 7-fold site of Hf, with 7 O at 2.23 to 2.48 Å and 1 H at 2.82 Å. One H lies between the sites, with 1 O at 0.98 Å. Those two atoms are 2.82 Å apart.", "relaxation_is_a_rough_one_from_an_extended_curve_in": "HSE06, DD-r²SCAN, HISS and r²SCAN", "relaxation_energy_eV": {"HSE06": 0.76, "DD-r²SCAN": 0.88, "HISS": 0.9, "r²SCAN": 0.64}, "phonon_energy_meV": {"HSE06": 29, "DD-r²SCAN": 30, "HISS": 31, "r²SCAN": 24}, "Huang_Rhys_factor": {"HSE06": 20.0, "DD-r²SCAN": 23.0, "HISS": 24.0, "r²SCAN": 18.0}}], "electron_capture": {"reaction": "La_Hf–H_i(0) + e⁻ → La_Hf–H_i(-1)", "centre": "neutral", "energy_released_eV": {"HSE06": 0.13, "DD-r²SCAN": 0.48, "HISS": 0.23, "r²SCAN": -0.13}, "barrier_rests_on_an_extended_curve_in": "HSE06, DD-r²SCAN, HISS and r²SCAN", "barrier_on_the_curves_eV": {"DD-r²SCAN": 0.05}, "Marcus's_barrier_eV": {"HSE06": 0.15, "DD-r²SCAN": 0.06, "HISS": 0.15, "r²SCAN": 0.25}, "absorbed_light_that_frees_the_carrier_eV": {"HSE06": 1.11, "DD-r²SCAN": 1.56, "HISS": 1.33, "r²SCAN": 0.67}, "direct_multiphonon_cross_section_at_300_K_cm²": {"HSE06": 6.2e-16, "DD-r²SCAN": 2.5e-14, "HISS": 8.4e-16, "r²SCAN": 5.6e-18}, "its_range_among_the_hybrids_in_decades": 1.6, "in_HSE06": {"coupling_eV_per_u½Å": 0.093, "coupling_taken_at": "La_Hf–H_i(-1)", "Sommerfeld_factor_at_300_K": 1.0, "coefficient_at_300_K_cm³_per_s": 5.8e-09, "cross_section_cm²": {"150 K": 9.8e-17, "450 K": 1.6e-15}, "its_activation_energy_near_300_K_eV": 0.07}}, "hole_capture": {"reaction": "La_Hf–H_i(-1) + h⁺ → La_Hf–H_i(0)", "centre": "attractive", "energy_released_eV": {"HSE06": 5.59, "DD-r²SCAN": 6.1, "HISS": 6.35, "r²SCAN": 4.71}, "barrier_on_the_curves_eV": {"HSE06": "over 2.5", "DD-r²SCAN": "over 2.5", "HISS": "over 2.5", "r²SCAN": "over 2.5"}, "Marcus's_barrier_eV": {"HSE06": "over 2.5", "DD-r²SCAN": "over 2.5", "HISS": "over 2.5", "r²SCAN": "over 2.5"}, "emitted_light_eV": {"HSE06": 4.61, "DD-r²SCAN": 5.02, "HISS": 5.25, "r²SCAN": 3.92}, "its_width_at_0_K_eV": {"HSE06": 0.53, "DD-r²SCAN": 0.54, "HISS": 0.55, "r²SCAN": 0.51}, "doubts_on_the_cross_section": "In HSE06 the capture releases over three times its relaxation energy, where one vibration gives far too little, and other routes usually take over. The coupling along the line is very weak, as it is where symmetry forbids it, so other vibrations, or a band just past the edge, may carry the capture. An attractive centre often captures much faster through its hydrogen-like states.", "direct_multiphonon_cross_section_at_300_K_cm²": {"HSE06": "under 1e-24", "DD-r²SCAN": "under 1e-24", "HISS": "under 1e-24", "r²SCAN": "under 1e-24"}, "in_HSE06": {"coupling_eV_per_u½Å": 0.0025, "coupling_taken_at": "La_Hf–H_i(-1)", "Sommerfeld_factor_at_300_K": 15.0}}, "agreement_between_methods": {"the_level_lies": {"in the gap's upper half": "HSE06, DD-r²SCAN and HISS", "outside the gap": "r²SCAN"}, "the_lower_barrier_on_the_curves_is": {"the electron's": "HSE06, DD-r²SCAN, HISS and r²SCAN"}, "the_electron's_capture_is": {"not inverted": "HSE06, DD-r²SCAN, HISS and r²SCAN"}, "the_hole's_capture_is": {"inverted": "HSE06, DD-r²SCAN, HISS and r²SCAN"}, "range_of_λ_among_the_hybrids_as_percent_of_its_mean": 14}, "atoms_in_HSE06": {"orbital_that_takes_the_carrier": "By Löwdin's projections at x = 0.5 and one k-point, which can make like atoms differ, it has 33% on Hf1 (mostly d), 18% on Hf5 (mostly d) and 6% on Hf4 (mostly d), and 14% on the half of the atoms that is furthest from the defect.", "bonds_and_near_distances_that_change_most_Å_from_0_to_-1": ["Hf1–Hf5 3.31 → 3.15", "Hf4–O13 2.208 → 2.095", "Hf1–O11 2.119 → 2.192", "Hf1–O13 2.115 → 2.180", "O12–Hf1 2.200 → 2.263", "Hf5–O14 2.014 → 2.071", "Hf1–O1 2.196 → 2.245"], "columns": "atom | place at x = 0, in Å from the defect's middle | move to x = 1, in Å | moments at x = 0 and 1, in μB | Bader charges likewise", "nearest_atoms": ["La1 | -0.16 -0.09 -1.39 | 0.01 0.00 0.01 | 0.00 0.01 | 2.19 2.18", "H1 | 0.16 0.09 1.39 | 0.04 0.03 0.03 | 0.00 0.01 | 0.59 0.59", "O1 | 0.51 -0.70 0.94 | 0.01 0.02 0.01 | 0.00 0.01 | -1.33 -1.34", "O2 | 1.06 1.72 1.61 | -0.05 0.00 0.03 | 0.00 0.03 | -1.38 -1.39", "O3 | 0.96 -1.92 -2.01 | 0.00 0.00 0.00 | 0.00 0.00 | -1.35 -1.35", "O4 | 1.77 0.94 -0.90 | 0.03 -0.03 -0.04 | 0.00 0.01 | -1.36 -1.37", "O5 | -1.01 1.43 -2.86 | 0.00 0.00 0.01 | 0.00 0.00 | -1.40 -1.40", "Hf1 | 2.46 0.31 0.92 | 0.03 0.07 -0.03 | 0.00 0.34 | 2.75 2.48", "O6 | -1.43 -1.31 -3.05 | 0.00 0.00 0.01 | 0.00 0.00 | -1.40 -1.40", "O7 | -1.42 1.47 -0.03 | 0.00 0.01 0.00 | 0.00 0.00 | -1.40 -1.40", "O8 | -1.84 -1.40 -0.20 | 0.00 0.00 0.00 | 0.00 0.00 | -1.40 -1.41", "O9 | -1.72 1.26 2.54 | -0.02 0.00 0.01 | 0.00 0.00 | -1.41 -1.42", "O10 | 0.02 -1.77 3.29 | 0.00 0.00 0.00 | 0.00 0.00 | -1.36 -1.36", "Hf2 | -0.74 -2.43 1.38 | 0.02 0.02 0.00 | 0.00 0.00 | 2.77 2.77", "O11 | 2.93 -1.21 2.32 | 0.01 0.00 0.01 | 0.00 0.01 | -1.41 -1.41", "O12 | 3.33 -1.30 -0.30 | 0.03 -0.03 -0.01 | 0.00 0.01 | -1.41 -1.41", "Hf3 | 2.72 2.46 -1.74 | 0.02 0.00 0.01 | 0.00 0.05 | 2.76 2.74", "O13 | 4.00 1.39 -0.05 | 0.14 -0.02 -0.10 | 0.00 0.05 | -1.39 -1.43", "Hf4 | 4.91 -0.19 -1.30 | -0.01 -0.01 -0.01 | 0.00 0.04 | 2.77 2.75", "Hf5 | 4.52 2.87 1.33 | -0.08 -0.05 -0.01 | 0.00 0.21 | 2.76 2.62", "O14 | 5.66 4.36 0.59 | -0.02 -0.01 0.00 | 0.00 0.00 | -1.36 -1.36"]}, "curves_in_HSE06": {"columns": "x | Q in u½Å | the cell's energy in eV above its own minimum, of La_Hf–H_i(0) | of La_Hf–H_i(-1). Brackets mark a point that the curve leaves out, as one charge's electrons are changing their state there or before it, and a dash one that wasn't obtained.", "points": ["-1.96 | -4.40 | 2.600 | (2.757)", "-1.44 | -3.22 | 1.399 | (1.590)", "-0.94 | -2.11 | 0.599 | (0.817)", "-0.45 | -1.01 | 0.139 | (0.378)", "0.00 | 0.00 | 0.000 | (0.235)", "0.25 | 0.56 | 0.043 | (0.200)", "0.50 | 1.12 | 0.171 | 0.111", "0.75 | 1.68 | 0.386 | 0.031", "1.00 | 2.24 | 0.688 | 0.000", "1.54 | 3.47 | 1.644 | 0.169", "2.01 | 4.52 | 2.794 | 0.616", "2.50 | 5.61 | 4.317 | 1.410", "3.01 | 6.75 | 6.239 | 2.607"]}, "host_crystal": {"primitive_cell_Å": ["5.1136 0.0000 -0.0068", "0.0000 5.1816 0.0000", "-0.8647 0.0000 5.2237"], "supercell_matrix": [[-1, 2, -1], [1, 2, 1], [2, -1, -1]], "nearest_image_Å": 12.4, "means_over_directions_in_r²SCAN": {"optical_permittivity": 4.55, "static_permittivity": 17.6, "mean_longitudinal_optical_phonon_meV": 83}, "masses_of_one_band_and_valley_in_HSE06": {"electron": {"density_of_states": 1.6, "harmonic_mean": 1.3}, "hole": {"density_of_states": 3.1, "harmonic_mean": 2.7}}}, "notes_on_the_results": {"notes_with_values_in_HSE06_unless_they_name_another_method": ["La_Hf–H_i(-1) is never the lowest charge (a negative U), by at least 1.39 eV: 0 and -2 are equal at 4.20 eV from the valence band's edge.", "In r²SCAN the level lies outside the gap, so one of the two charges would give up its carrier to a band."]}, "run_times": ["HSE06 relaxation and search for lower electronic states in our DFT code, 3 runs (145 atoms): 29 to 48 s each on one H100.", "HSE06 in our DFT code: both charges' relaxations, the points of both curves, and the searches for lower electronic states (145 atoms): 232 s on one H100.", "HSE06 relaxation of the perfect supercell, and band edges in the primitive cell, in our DFT code (144 atoms): 19 s on one H200.", "HSE06 electron–phonon couplings with the band edges in our DFT code (145 atoms): 112 s on one H100.", "DD-r²SCAN in our DFT code: both charges' relaxations, the points of both curves, and the searches for lower electronic states (145 atoms): 289 s on one H100.", "DD-r²SCAN relaxation of the perfect supercell, and band edges in the primitive cell, in our DFT code (144 atoms): 17 s on one H200.", "HISS in our DFT code: both charges' relaxations, the points of both curves, and the searches for lower electronic states (145 atoms): 293 s on one H100.", "HISS relaxation of the perfect supercell, and band edges in the primitive cell, in our DFT code (144 atoms): 49 s on one H200.", "r²SCAN in our DFT code: both charges' relaxations, the points of both curves, and the searches for lower electronic states (145 atoms): 1,284 s on 32 vCPUs (AMD EPYC 9755).", "r²SCAN relaxation of the perfect supercell, and band edges in the primitive cell, in our DFT code (144 atoms): 20 s on 32 vCPUs (AMD EPYC)."]}